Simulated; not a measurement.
{"formula": "PbZrO3", "space_group": "R-3", "property": "orbital make-up of the electronic states", "method": {"name": "r²SCAN+rVV10, with Löwdin's projections of the states", "program": "our DFT code", "known_error": "In our tests on 61 crystals, our DFT code and VASP agreed within 0.05 eV on a centre and 1 point on a share nine times in ten, but another choice of orbitals often changes a share by 10 to 60% of itself, and typically moves a centre by 0.1 eV, or by 0.3 for an early metal's d and 0.7 for a metal's p."}, "notes": ["Our DFT code projects the states on free atoms' orbitals, made orthogonal by Löwdin's method, and our own script averages over energy, so counts and shares are approximate.", "A shell's centre is the mean energy of the middle 80% of its filled states, over all its element's atoms, and its marks are the means around their 10% and 90% points. Its count includes its share of the bonds, so a formally empty shell has one too.", "What a shell has below the lowest energy that is counted, as in the 2s bands of N, O and F, is left out, so its count can be short.", "Energies are from the valence-band top, and states are counted down to −12 eV, or −17 for Pb 6s. A shell may have gaps between its marks, so its centre is a mean and needn't be a level. Weight in a distant band can pull a mark far out, and the centre too.", "The shares of the highest filled and the lowest empty state are means over any states that are degenerate with them. Those within 0.3 eV can differ, since a flatter band nearby can outweigh that state.", "The rest of the states lies in shells that aren't named, such as most elements' outer s, or in no orbital, as between the atoms. Most metals' empty p shells aren't projected on, so their neighbours' counts and shares take in part of that weight.", "These states are calculated without spin–orbit coupling, which would split Pb 6p.", "The remaining notes are on the crystal's structure and ground state.", "The gap in r²SCAN+rVV10 is typically 20 to 30% too narrow, by our tests.", "With spin–orbit coupling a gap in r²SCAN+rVV10 is usually too narrow, so it needn't be nearer the real one than the gap without."], "caution": "The crystal's structure or ground state is in some doubt; see the notes after the results.", "values": {"filled_shells": {"Pb 6s": {"electrons_per_atom": 1.8, "centre_eV": -5.79, "lower_mark_eV": -7.5, "upper_mark_eV": -0.7}, "Pb 6p": {"electrons_per_atom": 1.0, "centre_eV": -3.12, "lower_mark_eV": -4.9, "upper_mark_eV": -1.0}, "Zr 4d": {"electrons_per_atom": 1.8, "centre_eV": -3.43, "lower_mark_eV": -4.7, "upper_mark_eV": -1.9}, "O 2p": {"electrons_per_atom": 4.9, "centre_eV": -2.53, "lower_mark_eV": -4.4, "upper_mark_eV": -1.1}}, "shares_within_0.3_eV_of_the_valence_band_top_percent": {"O 2p": 67, "Pb 6s": 22, "Pb 6p": 9, "Zr 4d": 1, "the rest": 2}, "shares_within_0.3_eV_of_the_conduction_band_bottom_percent": {"Pb 6p": 61, "Zr 4d": 20, "O 2p": 7, "Pb 6s": 1, "the rest": 10}, "shares_of_the_highest_filled_state_percent": {"O 2p": 62, "Pb 6s": 28, "Pb 6p": 9, "the rest": 2}, "shares_of_the_lowest_empty_state_percent": {"Pb 6p": 65, "Zr 4d": 17, "O 2p": 7, "Pb 6s": 1, "the rest": 11}}, "structure": {"cell": {"a": 5.561, "c": 18.403}, "sites": [["Pb", "6c", 0, 0, 0.1203], ["Zr", "6c", 0, 0, 0.3367], ["O", "18f", 0.0042, 0.3652, 0.939]], "relaxed_in": "r²SCAN+rVV10", "starting_structure": "a calculated one from the Alexandria database"}, "ground_state": {"method": "r²SCAN+rVV10", "program": "our DFT code", "energy_above_hull_meV_per_atom": 89, "magnetic_order": "none"}, "notes_on_the_results": {"notes": ["The remaining notes are on the crystal's structure and ground state.", "Another structure of this formula, a measured one (COD 2003071) in space group Pbam, lies 63 meV per atom below the crystal."]}, "run_times": {"this_property": ["Our DFT code, r²SCAN+rVV10 single point with density of states (10 atoms, 6×6×6 k-mesh, 12×12×12 k-mesh for the density of states): 16 s on 16 vCPUs (AMD EPYC)."]}}